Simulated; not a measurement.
{"formula": "CuMg6CoO8", "space_group": "P4/mmm", "property": "relaxed structure and formation energy", "method": {"name": "r²SCAN+U (U = 2.3 eV on Co)", "program": "dft", "known_error": "On oxides and halides with a U in our tests, it missed measured formation enthalpies by 0.03 eV per atom and volumes by 1% on average. Its competing phases and elements may have used any of our builds. Put on one zero, their energies agreed within 0.13 meV per atom in nine of ten, but about one magnetic run in fifty ended in another state."}, "notes": ["A learned potential took the relaxation's first steps, and DFT finished it. No distortion of lower symmetry was looked for, except any that an order of spins or orbitals brings, so the crystal may be unstable against one.", "The hull is built from a list of measured and predicted phases of these elements, in the same method. Most of those were relaxed by a learned potential and then loosely by DFT, which in a few left the potential's cell as it was.", "The energies of the metals with a U, and of O₂, F₂ and Cl₂, each have a shift that is fitted to measured formation enthalpies.", "A label such as Mg1 counts that element's sites, in the structure's order.", "The formation energy is relative to fcc Cu, hcp Mg, Co's fitted energy and O₂'s fitted energy.", "The relaxed crystal is itself among the listed phases, one from the Materials Project.", "r²SCAN binds monovalent Cu in oxides too weakly against divalent Cu and the metal, by about 0.1 eV for each Cu atom in our test against measurement. So it makes Cu₂O unstable against CuO and Cu, though the real one is stable.", "r²SCAN+U can choose the wrong magnetic order, or give one to a crystal that really has none."], "caution": "Some of these results are doubtful; see the notes after them.", "structure": {"cell": {"a": 4.223, "c": 8.385}, "sites": [["Cu", "1a", 0, 0, 0], ["Mg", "1b", 0, 0, 0.5], ["Mg", "1d", 0.5, 0.5, 0.5], ["Mg", "4i", 0, 0.5, 0.2475], ["Co", "1c", 0.5, 0.5, 0], ["O", "2e", 0, 0.5, 0.5], ["O", "2f", 0, 0.5, 0], ["O", "2g", 0, 0, 0.2493], ["O", "2h", 0.5, 0.5, 0.2525]], "relaxed_in": "r²SCAN+U (U = 2.3 eV on Co)", "before_relaxation": {"source": "a calculated one from the Materials Project", "space_group": "P4/mmm", "cell": {"a": 4.25, "c": 8.531}, "sites": [["Cu", "1a", 0, 0, 0], ["Mg", "1b", 0, 0, 0.5], ["Mg", "1d", 0.5, 0.5, 0.5], ["Mg", "4i", 0, 0.5, 0.2478], ["Co", "1c", 0.5, 0.5, 0], ["O", "2e", 0, 0.5, 0.5], ["O", "2f", 0, 0.5, 0], ["O", "2g", 0, 0, 0.2509], ["O", "2h", 0.5, 0.5, 0.2525]]}}, "values": {"formation_energy_eV_per_atom": -2.521, "energy_above_hull_meV_per_atom": 27, "band_gap_eV": 0.0, "states_at_fermi_level_per_eV_per_atom": 0.05, "unenhanced_sommerfeld_coefficient_mJ_per_K2_per_mol_of_atoms": 0.11, "density_g_per_cm3": 4.4, "volume_Å3_per_atom": 9.35, "magnetic_order": "ferrimagnetic", "kind_of_order_is_decided_in_this_method": true, "net_moment_μB_per_formula_unit": 1.0, "dimensions_of_bonding": 3, "is_polar": false, "nearest_neighbours_Å": {"Mg–O": 2.08, "Cu–O": 2.09, "Co–O": 2.11}, "neighbours": {"Cu": "6 O (2 at 2.09 and 4 at 2.11 Å) [CuO₆ octahedron]", "Mg1, Mg2 and Mg3": "6 O at 2.08 to 2.12 Å [MgO₆ octahedron]", "Co": "6 O (4 at 2.11 and 2 at 2.12 Å) [CoO₆ octahedron]", "O1": "6 Mg (4 at 2.11 and 2 at 2.12 Å)", "O2": "2 Mg at 2.08 Å, 2 Cu at 2.11 Å and 2 Co at 2.11 Å", "O3": "1 Cu at 2.09 Å and 5 Mg (1 at 2.10 and 4 at 2.11 Å)", "O4": "5 Mg (1 at 2.08 and 4 at 2.11 Å) and 1 Co at 2.12 Å"}, "shortest_distances_of_other_pairs_Å": {"Cu–Mg": 2.96, "Mg–Co": 2.96, "Cu–Co": 2.99, "Mg–Mg": 2.99}, "lowest_mixture_of_other_formulas": [{"formula": "MgO", "space_group": "Fm-3m", "share_of_atoms": 0.75, "formation_energy_eV_per_atom": -3.047, "structure_is_from": "the Materials Project"}, {"formula": "CuCoO2", "space_group": "R-3m", "share_of_atoms": 0.25, "formation_energy_eV_per_atom": -1.051, "structure_is_from": "the Materials Project"}], "energy_above_that_mixture_meV_per_atom": 27}, "notes_on_the_results": {"notes": ["The states at the Fermi level are averaged over about 0.1 eV. Its bands overlap so little that this average may be what gives it most of them, so they and the Sommerfeld coefficient are only rough.", "Through its 6 O, Cu shares edges with 8 Mg and 4 Co, and corners with 4 Cu (Cu–O–Cu 180°) and 2 Mg. Through its 6 O, Mg1 shares edges with 12 Mg, and corners with 2 Cu and 4 Mg (Mg–O–Mg 180°). Through its 6 O, Mg2 shares edges with 12 Mg, and corners with 4 Mg (Mg–O–Mg 180°) and 2 Co. Through its 6 O, Mg3 shares edges with 2 Cu, 8 Mg and 2 Co, and corners with 6 Mg (Mg–O–Mg 178 to 180°). Through its 6 O, Co shares edges with 4 Cu and 8 Mg, and corners with 2 Mg and 4 Co (Co–O–Co 180°).", "Another structure of this formula, one from the Materials Project in space group P4/mmm too but with its atoms arranged differently, lies 6 meV per atom below the crystal. That structure has a formation energy of −2.527 eV per atom and 9.3 Å³ per atom, and is listed with 16 atoms in its primitive cell. On its own mesh of k-points, that structure's gap is zero in r²SCAN+U (a full calculation may find another magnetic order, and a gap that differs by about 1 eV).", "Occupations of the d shells' natural orbitals, out of 1 for each spin, with U = 2.3 eV on Co: Co, majority 1.00 × 4, 0.99 and minority 0.99 × 2, 0.14, 0.13, 0.05.", "The electrons with a U may settle in several states, and this is the lowest that a search found in this cell. The orbitals with a U have less symmetry than the starting structure, and the atoms were free to follow.", "It has no gap, as the valence and conduction bands overlap, by at least 0.04 eV.", "The crystal comes out as a metal with its U, which suits insulators: a U favours moments, and an order of charges or orbitals that would open a gap can be missed."]}, "run_times": {"relaxation_and_ground_state": ["The learned potential PET-OMat, first guess at the structure, which DFT may not use (16 atoms): 13 s on 4 vCPUs (AMD EPYC).", "r²SCAN+U single point (16 atoms, 64 k-points, spin-polarised): 28 s on 4 vCPUs (Intel Xeon).", "r²SCAN+U search for the lowest filling of the orbitals (16 atoms, 18 k-points, spin-polarised, light settings): 3.3 min on 4 vCPUs (Intel Xeon).", "r²SCAN+U search for the lowest filling of the orbitals (64 atoms, 4 k-points, spin-polarised, light settings): 4.6 min on 16 vCPUs (Intel Xeon).", "r²SCAN+U single point, 3 runs (16 atoms): from 11 s (192 k-points, light settings) to 35 s (64 k-points, spin-polarised) on 4 vCPUs, summing to 65 s.", "r²SCAN+U single point, 16 runs (spin-polarised): from 7 s (16 atoms, 192 k-points, light settings) to 3.8 min (32 atoms, 756 k-points) on 16 vCPUs, summing to 11 min.", "r²SCAN+U relaxation, 6 runs (spin-polarised): from 22 s (16 atoms, 294 k-points, 6 steps) to 11 min (64 atoms, 384 k-points, 4 steps) on 16 vCPUs, summing to 17 min.", "r²SCAN+U single point with band energies, 4 runs (32 atoms, 756 k-points, spin-polarised): from 74 s (bands at 100 k-points) to 3.0 min (bands at 27 k-points) on 16 vCPUs, summing to 6.9 min.", "Together these used 11 vCPU-hours."]}}